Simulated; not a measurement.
{"series": "A molecule breaks one of a surface atom's bonds (the proton's relay: none; the surface: amorphous Si₂N₂O with 1.7 NH₂, 3.4 OH and 3.4 NH per nm²; the site: 1; the bond: to *NH (a back bond); the atom's end groups: F; the atom's bonds to the solid: 3)", "what_changes": "the etchant", "about": "These values are gathered from the members' own records, and the series may have further members that aren't given here. A pair of members is compared in the methods that have both. The methods disagree on it if two put it in opposite orders, each by more than any stated margin, and it's otherwise too close to tell if one is within that margin. Signs are counted likewise. A percentage is null where the mean size is within the margin. Agreement between methods doesn't show that they're right.", "quantities": [{"quantity": "the barrier from the lowest earlier minimum on the surface to the saddle, in eV", "methods_and_checks": ["Plane-wave PAW DFT on slabs in VASP 6.6.1, with no zero-point terms. A learned potential proposed the structures, r²SCAN+rVV10 converged them, and any other method is a single point on those. Where 17 saddles from the same search were set against experiments, mostly for small molecules on silicon and metals, r²SCAN+rVV10's energy from the gas was off by 0.38 eV on average (70% of their mean size), and too low in 16. Against seven measured activation energies of eliminations from silanes, halodisilanes and germanes in the gas, r²SCAN+rVV10 with zero-point terms was off by 0.18 eV on average (8%), and missed our mark on the changes between like reactions (0.28 eV off, or about 100% of their mean size). On those molecules ωB97M-V (7%) and CCSD(T) (5%) met our marks. The highest step of one atom's removal didn't predict the measured activation energies of eight whole etches of Si and SiO₂, and missed our mark. Three of those, all by halogens or their atoms, had a stage for which no path to a stable product was found, and the other five were off by 0.8 eV on average (about 80%). These checks, and any counts of repeated searches, are from calculations in our DFT code, another code. The quickest 26 of 28 steps that were searched afresh in both codes had the same sort of outcome, though in one a search found only a part of the path. Their r²SCAN+rVV10 barriers and other energies differed by a mean 0.018 eV (under 2%), and by at most 0.05 eV but for two reaction energies (0.13 and 0.28 eV), whose searches probably found different products. The other 2 weren't compared. RPBE has no dispersion term, so can put a state that dispersion binds, as it does a large adsorbed molecule, far too high. The methods' agreement is therefore also counted without it."], "members": [{"member": "HCl", "note": "Its own record lists a doubt. Its path starts with one bond already parted, for which no saddle was located. In its adsorbed complex a proton is shared or has passed to a base.", "r²SCAN+rVV10": 1.05, "HSE06-D3(BJ)": 1.04, "rev-vdW-DF2": 0.97, "RPBE": 1.03}, {"member": "HF", "note": "Its own record lists a doubt.", "r²SCAN+rVV10": 1.27, "HSE06-D3(BJ)": 1.31, "rev-vdW-DF2": 1.2, "RPBE": 1.24}, {"member": "H₂O", "note": "Its own record lists a doubt.", "HSE06-D3(BJ)": 1.45, "rev-vdW-DF2": 1.28, "RPBE": 1.33}]}, {"quantity": "the largest rise on the whole way from the reactants to the products, any desorption included, in eV", "methods_and_checks": ["Plane-wave PAW DFT on slabs in VASP 6.6.1, with no zero-point terms. A learned potential proposed the structures, r²SCAN+rVV10 converged them, and any other method is a single point on those. Where 17 saddles from the same search were set against experiments, mostly for small molecules on silicon and metals, r²SCAN+rVV10's energy from the gas was off by 0.38 eV on average (70% of their mean size), and too low in 16. Against seven measured activation energies of eliminations from silanes, halodisilanes and germanes in the gas, r²SCAN+rVV10 with zero-point terms was off by 0.18 eV on average (8%), and missed our mark on the changes between like reactions (0.28 eV off, or about 100% of their mean size). On those molecules ωB97M-V (7%) and CCSD(T) (5%) met our marks. The highest step of one atom's removal didn't predict the measured activation energies of eight whole etches of Si and SiO₂, and missed our mark. Three of those, all by halogens or their atoms, had a stage for which no path to a stable product was found, and the other five were off by 0.8 eV on average (about 80%). These checks, and any counts of repeated searches, are from calculations in our DFT code, another code. The quickest 26 of 28 steps that were searched afresh in both codes had the same sort of outcome, though in one a search found only a part of the path. Their r²SCAN+rVV10 barriers and other energies differed by a mean 0.018 eV (under 2%), and by at most 0.05 eV but for two reaction energies (0.13 and 0.28 eV), whose searches probably found different products. The other 2 weren't compared. RPBE has no dispersion term, so can put a state that dispersion binds, as it does a large adsorbed molecule, far too high. The methods' agreement is therefore also counted without it."], "members": [{"member": "HCl", "note": "Its own record lists a doubt. Its path starts with one bond already parted, for which no saddle was located. In its adsorbed complex a proton is shared or has passed to a base.", "r²SCAN+rVV10": 1.05, "HSE06-D3(BJ)": 1.04, "rev-vdW-DF2": 0.97, "RPBE": 1.03}, {"member": "HF", "note": "Its own record lists a doubt.", "r²SCAN+rVV10": 1.27, "HSE06-D3(BJ)": 1.31, "rev-vdW-DF2": 1.2, "RPBE": 1.24}, {"member": "H₂O", "note": "Its own record lists a doubt.", "HSE06-D3(BJ)": 1.45, "rev-vdW-DF2": 1.28, "RPBE": 1.33}]}, {"quantity": "the saddle's energy from the gas, in eV", "methods_and_checks": ["Plane-wave PAW DFT on slabs in VASP 6.6.1, with no zero-point terms. A learned potential proposed the structures, r²SCAN+rVV10 converged them, and any other method is a single point on those. Where 17 saddles from the same search were set against experiments, mostly for small molecules on silicon and metals, r²SCAN+rVV10's energy from the gas was off by 0.38 eV on average (70% of their mean size), and too low in 16. Against seven measured activation energies of eliminations from silanes, halodisilanes and germanes in the gas, r²SCAN+rVV10 with zero-point terms was off by 0.18 eV on average (8%), and missed our mark on the changes between like reactions (0.28 eV off, or about 100% of their mean size). On those molecules ωB97M-V (7%) and CCSD(T) (5%) met our marks. The highest step of one atom's removal didn't predict the measured activation energies of eight whole etches of Si and SiO₂, and missed our mark. Three of those, all by halogens or their atoms, had a stage for which no path to a stable product was found, and the other five were off by 0.8 eV on average (about 80%). These checks, and any counts of repeated searches, are from calculations in our DFT code, another code. The quickest 26 of 28 steps that were searched afresh in both codes had the same sort of outcome, though in one a search found only a part of the path. Their r²SCAN+rVV10 barriers and other energies differed by a mean 0.018 eV (under 2%), and by at most 0.05 eV but for two reaction energies (0.13 and 0.28 eV), whose searches probably found different products. The other 2 weren't compared. RPBE has no dispersion term, so can put a state that dispersion binds, as it does a large adsorbed molecule, far too high. The methods' agreement is therefore also counted without it."], "members": [{"member": "HCl", "note": "Its own record lists a doubt. Its path starts with one bond already parted, for which no saddle was located. In its adsorbed complex a proton is shared or has passed to a base.", "r²SCAN+rVV10": 0.13, "HSE06-D3(BJ)": 0.13, "rev-vdW-DF2": 0.12, "RPBE": 0.61}, {"member": "HF", "note": "Its own record lists a doubt.", "r²SCAN+rVV10": 0.28, "HSE06-D3(BJ)": 0.41, "rev-vdW-DF2": 0.27, "RPBE": 0.67}, {"member": "H₂O", "note": "Its own record lists a doubt.", "r²SCAN+rVV10": 0.81, "HSE06-D3(BJ)": 0.92, "rev-vdW-DF2": 0.79, "RPBE": 1.27}], "agreement": {"margin": 0.03, "all methods but RPBE": {"on_each_member's_sign": {"agree": 3, "disagree": 0}, "on_each_pair's_order": {"agree": 3, "disagree": 0}}, "all methods": {"on_each_member's_sign": {"agree": 3, "disagree": 0}, "on_each_pair's_order": {"agree": 3, "disagree": 0}}, "HSE06-D3(BJ) against r²SCAN+rVV10": {"on_each_member's_sign": {"agree": 3, "disagree": 0}, "on_each_pair's_order": {"agree": 3, "disagree": 0}, "mean_difference": 0.08, "mean_absolute_difference_as_percent_of_the_mean_size": 19.7, "mean_absolute_difference_in_changes_between_members_as_percent_of_their_mean_size": 19.1}, "rev-vdW-DF2 against r²SCAN+rVV10": {"on_each_member's_sign": {"agree": 3, "disagree": 0}, "on_each_pair's_order": {"agree": 3, "disagree": 0}, "mean_difference": -0.0133, "mean_absolute_difference_as_percent_of_the_mean_size": 3.3, "mean_absolute_difference_in_changes_between_members_as_percent_of_their_mean_size": 1.5}, "RPBE against r²SCAN+rVV10": {"on_each_member's_sign": {"agree": 3, "disagree": 0}, "on_each_pair's_order": {"agree": 3, "disagree": 0}, "mean_difference": 0.443, "mean_absolute_difference_as_percent_of_the_mean_size": 109.0, "mean_absolute_difference_in_changes_between_members_as_percent_of_their_mean_size": 13.2}}}, {"quantity": "the adsorption energy, in eV"}, {"quantity": "the reaction energy, in eV", "methods_and_checks": ["Plane-wave PAW DFT on slabs in VASP 6.6.1, with no zero-point terms. A learned potential proposed the structures, r²SCAN+rVV10 converged them, and any other method is a single point on those. Where 17 saddles from the same search were set against experiments, mostly for small molecules on silicon and metals, r²SCAN+rVV10's energy from the gas was off by 0.38 eV on average (70% of their mean size), and too low in 16. Against seven measured activation energies of eliminations from silanes, halodisilanes and germanes in the gas, r²SCAN+rVV10 with zero-point terms was off by 0.18 eV on average (8%), and missed our mark on the changes between like reactions (0.28 eV off, or about 100% of their mean size). On those molecules ωB97M-V (7%) and CCSD(T) (5%) met our marks. The highest step of one atom's removal didn't predict the measured activation energies of eight whole etches of Si and SiO₂, and missed our mark. Three of those, all by halogens or their atoms, had a stage for which no path to a stable product was found, and the other five were off by 0.8 eV on average (about 80%). These checks, and any counts of repeated searches, are from calculations in our DFT code, another code. The quickest 26 of 28 steps that were searched afresh in both codes had the same sort of outcome, though in one a search found only a part of the path. Their r²SCAN+rVV10 barriers and other energies differed by a mean 0.018 eV (under 2%), and by at most 0.05 eV but for two reaction energies (0.13 and 0.28 eV), whose searches probably found different products. The other 2 weren't compared. RPBE has no dispersion term, so can put a state that dispersion binds, as it does a large adsorbed molecule, far too high. The methods' agreement is therefore also counted without it."], "members": [{"member": "HCl", "note": "Its own record lists a doubt. In its adsorbed complex a proton is shared or has passed to a base.", "r²SCAN+rVV10": -0.73, "HSE06-D3(BJ)": -0.66, "rev-vdW-DF2": -0.61, "RPBE": -0.03}, {"member": "HF", "note": "Its own record lists a doubt.", "r²SCAN+rVV10": -1.32, "HSE06-D3(BJ)": -1.12, "rev-vdW-DF2": -1.11, "RPBE": -0.69}, {"member": "H₂O", "note": "Its own record lists a doubt.", "r²SCAN+rVV10": -1.07, "HSE06-D3(BJ)": -0.91, "rev-vdW-DF2": -0.9, "RPBE": -0.35}], "agreement": {"margin": 0.03, "all methods but RPBE": {"on_each_member's_sign": {"agree": 3, "disagree": 0}, "on_each_pair's_order": {"agree": 3, "disagree": 0}}, "all methods": {"on_each_member's_sign": {"agree": 2, "disagree": 0, "too_close_to_tell": 1}, "on_each_pair's_order": {"agree": 3, "disagree": 0}}, "HSE06-D3(BJ) against r²SCAN+rVV10": {"on_each_member's_sign": {"agree": 3, "disagree": 0}, "on_each_pair's_order": {"agree": 3, "disagree": 0}, "mean_difference": 0.143, "mean_absolute_difference_as_percent_of_the_mean_size": 13.8, "mean_absolute_difference_in_changes_between_members_as_percent_of_their_mean_size": 22.0}, "rev-vdW-DF2 against r²SCAN+rVV10": {"on_each_member's_sign": {"agree": 3, "disagree": 0}, "on_each_pair's_order": {"agree": 3, "disagree": 0}, "mean_difference": 0.167, "mean_absolute_difference_as_percent_of_the_mean_size": 16.0, "mean_absolute_difference_in_changes_between_members_as_percent_of_their_mean_size": 15.3}, "RPBE against r²SCAN+rVV10": {"on_each_member's_sign": {"agree": 2, "disagree": 0, "too_close_to_tell": 1}, "on_each_pair's_order": {"agree": 3, "disagree": 0}, "mean_difference": 0.683, "mean_absolute_difference_as_percent_of_the_mean_size": 65.7, "mean_absolute_difference_in_changes_between_members_as_percent_of_their_mean_size": 15.3}}}]}